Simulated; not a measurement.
{"formula": "Ba2ZnNbO6", "space_group": "Fm-3m", "property": "orbital make-up of the electronic states", "method": {"name": "r²SCAN, with Löwdin's projections of the states", "program": "our DFT code", "known_error": "In our tests on 61 crystals, our DFT code and VASP agreed within 0.05 eV on a centre and 1 point on a share nine times in ten, but another choice of orbitals often changes a share by 10 to 60% of itself, and typically moves a centre by 0.1 eV, or by 0.3 for an early metal's d and 0.7 for a metal's p."}, "notes": ["Our DFT code projects the states on free atoms' orbitals, made orthogonal by Löwdin's method, and our own script averages over energy, so counts and shares are approximate.", "A shell's centre is the mean energy of the middle 80% of its filled states, over all its element's atoms, and its marks are the means around their 10% and 90% points. Its count includes its share of the bonds, so a formally empty shell has one too.", "What a shell has below the lowest energy that is counted, as in the 2s bands of N, O and F, is left out, so its count can be short.", "In our tests against measurement (in arXiv:1505.05245 and arXiv:2007.11150), r²SCAN put the d states of Zn and Cd 1.6 to 3.2 eV too high.", "Energies are from the Fermi level, and states are counted down to −12 eV, or −17 for Ba 5p and Zn 3d. A shell may have gaps between its marks, so its centre is a mean and needn't be a level. Weight in a distant band can pull a mark far out, and the centre too.", "Densities of states are of both spins, and are converged to about 5%, except beside narrow peaks and in dips. Those at the Fermi level are averaged over about 0.1 eV, so beside a steep edge they take in its tail.", "The rest of the states lies in shells that aren't named, such as most elements' outer s, or in no orbital, as between the atoms. Most metals' empty p shells aren't projected on, so their neighbours' counts and shares take in part of that weight.", "The empty d shell of Ba is projected on for the shares, and not for the counts.", "The d shell of Ba is wide enough to take in part of the neighbours' states, so its weight at the Fermi level can be too high.", "These states are calculated without spin–orbit coupling, which would split Ba 5p.", "The remaining notes are on the crystal's structure and ground state.", "r²SCAN can give a metal moments that are too large, or that the real one lacks, and can choose the wrong order."], "caution": "The crystal's structure or ground state is in some doubt; see the notes after the results.", "structure": {"cell": {"a": 8.158}, "sites": [["Ba", "8c", 0.25, 0.25, 0.25], ["Zn", "4a", 0, 0, 0], ["Nb", "4b", 0.5, 0.5, 0.5], ["O", "24e", 0.2563, 0, 0]], "relaxed_in": "r²SCAN", "starting_structure": "a calculated one from the Alexandria database"}, "values": {"filled_shells": {"Ba 5p": {"electrons_per_atom": 5.9, "centre_eV": -10.16, "lower_mark_eV": -10.5, "upper_mark_eV": -8.8}, "Zn 3d": {"electrons_per_atom": 9.9, "centre_eV": -4.72, "lower_mark_eV": -5.4, "upper_mark_eV": -2.6}, "Nb 4d": {"electrons_per_atom": 2.6, "centre_eV": -3.25, "lower_mark_eV": -5.6, "upper_mark_eV": -2.1}, "O 2p": {"electrons_per_atom": 5.1, "centre_eV": -1.81, "lower_mark_eV": -4.4, "upper_mark_eV": -0.4}}, "states_at_the_fermi_level_per_eV_per_atom": 0.48, "mean_states_per_eV_per_atom_in_ranges_from_the_fermi_level": {"−1.5 to 0 eV": 1.15, "−0.3 to 0 eV": 0.8, "0 to 0.3 eV": 0.3, "0 to 1.5 eV": 0.067}, "shares_at_the_fermi_level_percent": {"O 2p": 92, "Zn 3d": 5, "Ba 5d": 1, "the rest": 2}, "states_at_the_fermi_level_per_eV_per_atom_of_its_element": {"Ba 5d": 0.026, "Zn 3d": 0.22, "Nb 4d": 0.023, "O 2p": 0.73}}, "ground_state": {"method": "r²SCAN", "program": "our DFT code", "energy_above_hull_meV_per_atom": 84, "magnetic_order": "ferromagnetic"}, "notes_on_the_results": {"notes": ["Within 1.5 eV of the Fermi level the density of states, per eV and atom and averaged over about 0.1 eV, is highest (1.38) at −1.30 eV. It stays above half of that from −1.73 to −0.12 eV, which reaches beyond those 1.5 eV. Within 1.5 eV of the Fermi level it is lowest (0.000) at the upper end of that range.", "The remaining notes are on the crystal's structure and ground state.", "The crystal's carriers and moments are those of holes in its anions' p bands. A functional without exact exchange spreads such holes too far, and so can a hybrid on the same symmetric structure. A real crystal would probably trap them, on single anions or in bonds between two, and not be a magnetic metal."]}, "run_times": {"this_property": ["Our DFT code, r²SCAN single point with density of states, 2 runs (10 atoms, 8×8×8 k-mesh, 14×14×14 k-mesh for the density of states, spin-polarised): 10 to 17 s each on 16 vCPUs (AMD EPYC).", "Of these, the runs added for the analysis of the shells (methods run: r²SCAN) used 4.5 vCPU-minutes.", "Of these, the runs added for the analysis of the Fermi level (methods run: r²SCAN) used 2.7 vCPU-minutes.", "A calculation may also rest on runs that weren't added for it."]}}